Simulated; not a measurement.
{"formula": "Fr2(O2)F6", "space_group": "P1", "property": "spin–orbit splittings at the band edges", "method": {"name": "r²SCAN with spin–orbit coupling", "program": "dft", "known_error": "In our tests on 11 semiconductors with no atom heavier than tellurium, r²SCAN's split-off energies were typically 5% under the measured ones (in Carrier and Wei, arXiv:cond-mat/0403409), while its gaps are usually too narrow, and its spin splittings have had only one test against measurement (Sakano et al., arXiv:1205.3005)."}, "notes": ["The bands, and so the gap, were made self-consistent with spin–orbit coupling, with no atom moved.", "Coordinates of k are in the reciprocal axes of the conventional cell.", "The remaining notes are on the crystal's structure and ground state.", "Nearly all the compounds of Fr from which the hull is built are copies of like elements' compounds, so a missing competing phase is likelier than usual.", "DFT overbinds the F₃⁻ ion. In our test of the free ion, F⁻ and F₂ bind by 1.03 eV in CCSD(T), but by 1.76 in r²SCAN and 1.24 in HSE06. So a crystal that holds it can seem more stable than it is, by about that difference for each ion. In our tests on three salts of Br₃⁻ and I₃⁻, which are measured from the solid halogens, r²SCAN and HSE06 differed by under 0.1 eV, against 0.6 to 0.7 for those of F₃⁻.", "The gap of a halide in r²SCAN is typically 25 to 35% too narrow, by our tests."], "structure": {"cell": {"a": 5.74, "b": 6.537, "c": 6.438, "alpha": 61.58, "beta": 88.75, "gamma": 90.19}, "sites": [["Fr", "1a", 0, 0, 0], ["Fr", "1a", 0.4803, 0.3099, 0.386], ["O", "1a", 0.8066, 0.6185, 0.7467], ["O", "1a", 0.944, 0.6944, 0.592], ["F", "1a", 0.4601, 0.7366, 0.4907], ["F", "1a", 0.4877, 0.9402, 0.2105], ["F", "1a", 0.5066, 0.1694, 0.9136], ["F", "1a", 0.9389, 0.4958, 0.0121], ["F", "1a", 0.9778, 0.0161, 0.5051], ["F", "1a", 0.9844, 0.4639, 0.497]], "relaxed_in": "r²SCAN", "starting_structure": "a guess, made by putting other elements into another crystal's structure, with its cell estimated from like compounds, by learned potentials and a fit to DFT's volumes"}, "values": {"r²SCAN_gap_without_the_coupling_eV": 1.9, "r²SCAN_gap_with_the_coupling_eV": 1.88, "valence_top_at": "near k = (0.03, 0.5, 0.01)", "conduction_bottom_at": "near k = (0.03, 0.5, 0.01)", "valence_spin_splitting_meV": 2, "valence_spin_splitting_coefficient_α_eV_Å": "under 0.05", "conduction_spin_splitting_meV": 3, "conduction_spin_splitting_coefficient_α_eV_Å": "under 0.05"}, "ground_state": {"method": "r²SCAN", "program": "dft", "energy_above_hull_meV_per_atom": 19, "magnetic_order": "none"}, "notes_on_the_results": {"notes": ["Without the coupling, neither edge is a threefold level that lies clear of the other bands, so no split-off energy is given.", "Spins at the valence edge: the band's two branches lie 1.9 meV apart. The edge lies 0.039 Å⁻¹ from the zone-boundary point k = (0, 0.5, 0), where time reversal makes them meet, and under 1 meV higher than the band there. Near that point they have no splitting that is linear in k, or one with a coefficient under 0.05 eV Å. The fit gives about 0.037, which is too small to be resolved here.", "Spins at the conduction edge: the band's two branches lie 2.6 meV apart. The edge lies 0.036 Å⁻¹ from the zone-boundary point k = (0, 0.5, 0), where time reversal makes them meet, and under 1 meV lower than the band there. Near that point they have no splitting that is linear in k, or one with a coefficient under 0.05 eV Å. The fit gives about 0.037, which is too small to be resolved here."]}, "run_times": {"this_property": ["r²SCAN+SOC single point with band energies (10 atoms, 48 k-points, with a search for the band edges over many further k-points): 6.2 min on 16 vCPUs (Intel Xeon)."]}}